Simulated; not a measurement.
{"formula": "Ba2PtGa7", "space_group": "P-4m2", "property": "plasma frequency and Fermi velocity", "method": {"name": "r²SCAN", "program": "The DFT code and BoltzTraP2 26.3.1", "known_error": "In our tests on 28 metals, its plasma frequencies missed the measured ones by 13% in the median and were mostly too high, most of all in the magnets Fe and FeSn, at 1.7 and 2.6 times the measured."}, "notes": ["BoltzTraP2 interpolated the bands from 3969 irreducible k-points. The sums over the Fermi surface are at 300 K, without spin–orbit coupling. The plasma frequency is Drude's, unscreened. All electrons are taken to have one mean free path λ, which isn't calculated. Correlations that make electrons heavier are left out."], "values": {"plasma_frequency_eV": 3.99, "rms_fermi_velocity_1e5_m_per_s": 5.35, "resistivity_times_mean_free_path_1e-16_ohm_m2": 19.5, "lowest_plasma_frequency_eV": 2.87, "highest_plasma_frequency_eV": 4.44, "resistivity_times_mean_free_path_along_best_axis_1e-16_ohm_m2": 15.8, "resistivity_times_mean_free_path_along_worst_axis_1e-16_ohm_m2": 36.5}, "structure": {"cell": {"a": 4.53, "c": 10.726}, "sites": [["Ba", "2g", 0, 0.5, 0.2473], ["Pt", "1a", 0, 0, 0], ["Ga", "1b", 0.5, 0.5, 0], ["Ga", "1c", 0.5, 0.5, 0.5], ["Ga", "1d", 0, 0, 0.5], ["Ga", "2g", 0, 0.5, 0.6312], ["Ga", "2g", 0, 0.5, 0.8824]], "relaxed_in": "r²SCAN", "starting_structure": "a calculated one from the Alexandria database"}, "ground_state": {"method": "r²SCAN", "program": "dft", "energy_above_hull_meV_per_atom": 43, "magnetic_order": "none"}, "notes_on_the_results": {"notes": ["The plasma frequency is 4.44 eV in the ab plane and 2.87 along c, with a root mean square of 3.99. On their own k-mesh, these sums have 0.47 states per eV and atom at the Fermi level.", "The resistivity times λ is 15.8 × 10⁻¹⁶ Ω m² in the ab plane and 36.5 along c, with a harmonic mean of 19.5."]}, "run_times": {"this_property": ["r²SCAN single point with band energies (10 atoms, 196 k-points, bands at 42 k-points): 34 s on 4 vCPUs (Intel Xeon).", "r²SCAN single point with band energies, 11 runs (10 atoms, 196 k-points): from 17 s (bands at 105 k-points) to 78 s (bands at 1,984 k-points) on 16 vCPUs (AMD EPYC), summing to 7.1 min.", "BoltzTraP2, band interpolation and Boltzmann transport, 5 runs (10 atoms, 4 bands): from 4 s (42 irreducible k-points) to 17 s (1,507 irreducible k-points) on 4 vCPUs (AMD EPYC), summing to 40 s.", "BoltzTraP2, band interpolation and Boltzmann transport (10 atoms, 4 bands, 3,969 irreducible k-points): 92 s on 32 vCPUs (AMD EPYC).", "Together these used 2.8 vCPU-hours."]}}